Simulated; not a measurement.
{"formula": "Sr2Mg3In", "space_group": "R-3m", "property": "plasma frequency and Fermi velocity", "method": {"name": "r²SCAN", "program": "The DFT code and BoltzTraP2 26.3.1", "known_error": "In our tests on 28 metals, its plasma frequencies missed the measured ones by 13% in the median and were mostly too high, most of all in the magnets Fe and FeSn, at 1.7 and 2.6 times the measured."}, "notes": ["BoltzTraP2 interpolated the bands from 891 irreducible k-points. The sums over the Fermi surface are at 300 K, without spin–orbit coupling. The plasma frequency is Drude's, unscreened. All electrons are taken to have one mean free path λ, which isn't calculated. Correlations that make electrons heavier are left out."], "structure": {"cell": {"a": 6.304, "c": 15.748}, "sites": [["Sr", "6c", 0, 0, 0.3731], ["Mg", "9d", 0.5, 0, 0.5], ["In", "3a", 0, 0, 0]], "relaxed_in": "r²SCAN", "starting_structure": "a calculated one from the Alexandria database"}, "values": {"plasma_frequency_eV": 4.37, "rms_fermi_velocity_1e5_m_per_s": 5.88, "resistivity_times_mean_free_path_1e-16_ohm_m2": 16.1, "lowest_plasma_frequency_eV": 4.08, "highest_plasma_frequency_eV": 4.89, "resistivity_times_mean_free_path_along_best_axis_1e-16_ohm_m2": 13.9, "resistivity_times_mean_free_path_along_worst_axis_1e-16_ohm_m2": 17.4}, "ground_state": {"method": "r²SCAN", "program": "dft", "energy_above_hull_meV_per_atom": 16, "magnetic_order": "none"}, "notes_on_the_results": {"notes": ["The plasma frequency is 4.08 eV in the ab plane and 4.89 along c, with a root mean square of 4.37. On their own k-mesh, these sums have 0.63 states per eV and atom at the Fermi level.", "The resistivity times λ is 17.4 × 10⁻¹⁶ Ω m² in the ab plane and 13.9 along c, with a harmonic mean of 16.1."]}, "run_times": {"this_property": ["r²SCAN single point with band energies, 2 runs (6 atoms, 320 k-points): 11 s (bands at 49 k-points) and 16 s (bands at 146 k-points) on 4 vCPUs (AMD EPYC).", "r²SCAN single point with band energies, 5 runs (6 atoms, 320 k-points): from 8 s (bands at 344 k-points) to 14 s (bands at 320 k-points) on 16 vCPUs (AMD EPYC), summing to 60 s.", "BoltzTraP2, band interpolation and Boltzmann transport, 4 runs (6 atoms, 6 bands): from 8 s (49 irreducible k-points) to 13 s (891 irreducible k-points) on 4 vCPUs (AMD EPYC), summing to 40 s.", "Together these used 20 vCPU-minutes."]}}